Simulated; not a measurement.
{"formula": "ZnGeO3", "space_group": "R3c", "property": "vacancy", "of": {"defect": "Ge vacancy", "charge": 0}, "method": {"name": "r²SCAN supercell, relaxed in a fixed cell", "program": "dft", "known_error": "In 25 pure metals the vacancy's energy was 0.3 eV from the measured one on average and up to 1.1 eV off, and five vacancies other than O's in compounds with a gap were 0.2 to 1.1 eV too low; no alloy or metallic compound was checked, and of magnetic compounds only two oxides, whose O vacancies were 0.3 and 0.9 eV too high."}, "notes": ["It is in a supercell of 80 atoms that repeats every 10.0 Å.", "In the compound the chemical potential of Ge is at most its element's, and wherever it is lower, the vacancy costs less by as much.", "Only the neutral defect was calculated, though in a crystal with a gap a charged one may cost less.", "The remaining notes are on the crystal's structure and ground state.", "The gap of an oxide of Zn, Cd, In or tetravalent Sn in r²SCAN is often half the real one."], "caution": "Some of these results are doubtful; see the notes after them.", "structure": {"cell": {"a": 5.016, "c": 13.051}, "sites": [["Zn", "6a", 0, 0, 0], ["Ge", "6a", 0, 0, 0.2238], ["O", "18b", 0.0542, 0.345, 0.2967]], "relaxed_in": "r²SCAN", "starting_structure": "a calculated one from the Open Quantum Materials Database"}, "values": {"formation_energy_with_its_atom_put_in_its_element_eV": 9.95, "element_as": "Ge (space group Fd-3m)", "change_of_net_moment_muB": 0.0}, "ground_state": {"method": "r²SCAN", "program": "dft", "energy_above_hull_meV_per_atom": 81, "magnetic_order": "none"}, "notes_on_the_results": {"notes": ["With no atom moved, it would take 13.14 eV in a run without spin, and perhaps far less with spin.", "Relaxing moves the nearest atoms: 6 O by between 0.82 Å inwards and 0.16 Å outwards. That counts only the distance from the site, and the whole move is up to 1.52 Å. The distances that shorten by 0.4 Å or more, to under 3.6 Å, are 1 O–O from 2.79 to 1.40 Å, 1 O–O from 2.70 to 1.53 Å, 1 Zn–Zn from 3.62 to 3.21 Å, 1 O–Zn from 3.90 to 2.65 Å, 1 Ge–O from 3.72 to 2.96 Å, 1 O–Zn from 4.19 to 3.03 Å and 4 more, which may include new bonds.", "The crystal's gap in r²SCAN is 2.46 eV, and the vacancy leaves 4.0 electrons in it, about 0.4 eV above the valence band. Further filled levels lie up to about 0.1 eV above the valence band.", "A learned potential (PET-OMat) gave DFT its first guess. It also pushed the atoms around this vacancy to look for other minima, and the lowest that it reached in that way led DFT to a higher form. Six further starting structures for DFT had a new bond or two between the vacancy's anions. One of those gave the lowest form. Also relaxed: the same site from a pushed guess, 0.04 eV higher (its largest move is O's 1.19 Å, its shortest new contact is O–O at 1.32 Å and its highest filled level lies about 0.4 eV above the valence band); the same site from a starting structure with bonded anions, 0.15 eV higher (its largest move is O's 1.56 Å and its shortest new contact is O–O at 1.42 Å); the same site from its first guess, 0.43 eV higher (its largest move is Zn's 0.48 Å); the same site from a starting structure with bonded anions, 0.50 eV higher; the same site from a starting structure with bonded anions, 1.16 eV higher.", "The remaining notes are on the crystal's structure and ground state.", "Another structure of this formula, one from the Materials Project in space group R-3, lies 65 meV per atom below the crystal."]}, "run_times": {"this_property": ["The learned potential PET-OMat, relaxations of a supercell with a vacancy (79 atoms, 1 defect position): 96 s on 16 vCPUs (AMD EPYC).", "r²SCAN relaxation in a fixed cell, 14 runs (2×2×2 k-mesh): from 20 s (79 atoms, 5 steps) to 4.5 min (79 atoms, spin-polarised, 16 steps) on 16 vCPUs, summing to 25 min.", "r²SCAN single point, 30 runs (79 atoms): from 21 s (2×2×2 k-mesh, spin-polarised) to 1.7 min (25 k-points, spin-polarised) on 16 vCPUs, summing to 25 min.", "r²SCAN single point, 3 runs: from 6 s (10 atoms, 4×4×4 k-mesh) to 74 s (79 atoms, 2×2×2 k-mesh) on 4 vCPUs, summing to 88 s.", "Together these used 14 vCPU-hours.", "Its runs, timed or not, include those on the perfect crystal, but not any shared ones behind its element's energy."]}}